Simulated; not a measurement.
{"formula": "Ca2Zn7F18", "space_group": "P-1", "property": "band gap", "method": {"name": "HSE06, without phonons or spin–orbit coupling, but for the values that name the coupling", "program": "dft"}, "notes": ["Coordinates of k are in the reciprocal axes of the conventional cell."], "structure": {"cell": {"a": 6.643, "b": 7.16, "c": 7.447, "alpha": 92.78, "beta": 96.27, "gamma": 112.72}, "sites": [["Ca", "2i", 0.3408, 0.7614, 0.1357], ["Zn", "1a", 0, 0, 0], ["Zn", "2i", 0.1992, 0.3765, 0.7249], ["Zn", "2i", 0.205, 0.8619, 0.6663], ["Zn", "2i", 0.3818, 0.2947, 0.3711], ["F", "2i", 0.027, 0.2653, 0.9229], ["F", "2i", 0.0754, 0.1341, 0.2616], ["F", "2i", 0.105, 0.7522, 0.4151], ["F", "2i", 0.2019, 0.6428, 0.8272], ["F", "2i", 0.3042, 0.165, 0.619], ["F", "2i", 0.3114, 0.5161, 0.503], ["F", "2i", 0.3123, 0.0368, 0.951], ["F", "2i", 0.4597, 0.4955, 0.1791], ["F", "2i", 0.4712, 0.0694, 0.3131]], "relaxed_in": "r²SCAN", "starting_structure": "a guess, made by putting other elements into another crystal's structure, and relaxing or resizing it with learned potentials"}, "values": {"band_gap_eV": 6.68, "gap_type": "indirect", "valence_top_at": "zone-boundary point k = (0.5, 0, 0)", "conduction_bottom_at": "Γ", "least_direct_gap_eV": 6.71, "least_direct_gap_at": "Γ", "band_gap_with_spin_orbit_eV": 6.67}, "ground_state": {"method": "r²SCAN", "program": "dft", "energy_above_hull_meV_per_atom": 61, "band_gap_eV": 4.9, "magnetic_order": "none"}, "notes_on_the_results": {"notes": ["The gap with spin–orbit coupling is HSE06's, less the 0.01 eV that the coupling takes from the gap in r²SCAN on this structure."], "on_the_method": {"known_error": "In our tests on 19 halides to which it gave over 6 eV, HSE06 was 2 eV narrower than the measured gap on average."}}, "run_times": {"this_property": ["HSE06 single point with band energies (27 atoms, 3×3×3 k-mesh, bands at 7 k-points): 35 s on 16 vCPUs (AMD EPYC).", "r²SCAN+SOC single point with band energies (27 atoms, 36 k-points, with a search for the band edges over many further k-points): 26 s on 16 vCPUs (AMD EPYC).", "Together these used 16 vCPU-minutes.", "Of these, the runs added for a study of the band edges with spin–orbit coupling (methods run: r²SCAN+SOC) used 6.9 vCPU-minutes.", "A calculation may also rest on runs that weren't added for it."]}}